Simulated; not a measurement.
{"formula": "CePuH2Cl4", "space_group": "P-6m2", "property": "effective masses", "method": {"name": "r²SCAN+rVV10 without spin–orbit coupling or phonons, as the bare bands' conductivity masses, averaged over each edge's carriers at 300 K", "program": "The DFT code and BoltzTraP2 26.3.1"}, "notes": ["A carrier's mass is the harmonic mean over directions.", "The distance to the next band is the least at one k-point, among the states within 0.1 eV of the edge.", "The masses are averaged over magnetic domains.", "The moments are held in their order, which a real crystal may have lost at 300 K. Another order, even of nearly the same energy, can halve or double a heavy mass.", "Values are capped at 50 mₑ. A heavier mass is only rough, and the interpolation's noise can make it far too light.", "In reality an actinide's 5f bands are much changed by spin–orbit coupling and by correlation, which are left out, so the figures for any edge that is made of them are only a rough guide.", "The remaining notes are on the crystal's structure and ground state.", "r²SCAN leaves the 4f electron of trivalent Ce at the Fermi level, which can make an insulator a metal. A partly filled 4f shell has several states in r²SCAN, and a calculation can end in one that is up to 0.1 eV per atom above the lowest.", "A partly filled 5f shell has several states in r²SCAN, and a calculation can end in one that is up to 0.1 eV per atom above the lowest, with another gap and another ranking of the magnetic orders.", "r²SCAN puts the filled 5f levels of plutonium too high and the empty ones too low, so the real gap may be much wider than r²SCAN's, as it was by 1.5 to 2 eV in our tests of three dioxides.", "r²SCAN+rVV10 can choose the wrong magnetic order, or give one to a crystal that really has none."], "caution": "Some of these results are doubtful; see the notes after them.", "values": {"electron_mass_mₑ": "over 50", "electron_masses_by_direction_mₑ": {"in the ab plane": 39, "along c": "over 50"}, "electron_density_of_states_mass_mₑ": 16, "effective_density_of_conduction_states_at_300_K_per_cm3": 1.6e+21, "distance_to_the_next_conduction_band_of_its_spin_eV": 0.09, "hole_mass_mₑ": 42, "hole_masses_by_direction_mₑ": {"in the ab plane": 28, "along c": "over 50"}, "hole_density_of_states_mass_mₑ": 16, "effective_density_of_valence_states_at_300_K_per_cm3": 1.7e+21, "distance_to_the_next_valence_band_of_its_spin_eV": 0.32}, "structure": {"cell": {"a": 3.92, "c": 12.858}, "sites": [["Ce", "1a", 0, 0, 0], ["Pu", "1b", 0, 0, 0.5], ["H", "1c", "1/3", "2/3", 0], ["H", "1f", "2/3", "1/3", 0.5], ["Cl", "2h", "1/3", "2/3", 0.3637], ["Cl", "2i", "2/3", "1/3", 0.1392]], "relaxed_in": "r²SCAN+rVV10", "starting_structure": "a calculated one from the Open Quantum Materials Database"}, "ground_state": {"method": "r²SCAN+rVV10", "program": "dft", "energy_above_hull_meV_per_atom": 22, "magnetic_order": "antiferromagnetic"}, "notes_on_the_results": {"notes": ["Electrons: 39.2 mₑ in the ab plane and over 100000 along c, with a harmonic mean of 59. Their density-of-states mass, with all bands and valleys, is 15.9 mₑ. At the edge's own wavevector, the next band of its spin lies 0.09 eV higher. Among the states within 0.1 eV of the edge, that vertical distance is no smaller.", "Holes: 28.3 mₑ in the ab plane and 77000 along c, with a harmonic mean of 42.5. Their density-of-states mass, with all bands and valleys, is 16.4 mₑ. At the edge's own wavevector, the next band of its spin lies 0.43 eV lower. Among the states within 0.1 eV of the edge, that vertical distance falls to about 0.32 eV.", "The gap of these bands, 0.35 eV, is well under HSE06's, 3.36, so their edges may be other states than the real ones, or have other shapes.", "The conduction band may be cerium's 4f, which r²SCAN misplaces.", "The magnetic cell is twice as large as the crystal's primitive cell. That folds the bands, so the next band can be the same one, brought from another wavevector.", "The remaining notes are on the crystal's structure and ground state.", "The ground state's moments on plutonium are the spins alone, without the orbital moments that spin–orbit coupling brings. The real moments on plutonium, and their order, may be quite different, or they may vanish.", "A distortion to a lower symmetry strains the crystal by up to 0.2% and shifts atoms by up to 0.02 Å, which is averaged out in the structure that is given."], "on_the_method": {"known_error": "We have no test on magnets or on bands as narrow as its electrons' and holes', whose masses depend strongly on the functional, and whose real carriers often hop as small polarons."}}, "run_times": {"this_property": ["r²SCAN+rVV10 single point with band energies, 5 runs (16 atoms, 200 k-points, spin-polarised): from 30 min (bands at 1 k-point) to 38 min (bands at 320 k-points) on 16 vCPUs (Intel Xeon), summing to 2.9 h.", "BoltzTraP2, band interpolation and Boltzmann transport (16 atoms, 8 bands, 82 irreducible k-points): 3 s on 4 vCPUs (AMD EPYC).", "Together these used 46 vCPU-hours."]}}